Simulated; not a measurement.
{"formula": "Sc3RhPd2Ga3", "space_group": "P-62m", "property": "relaxed structure and formation energy", "method": {"name": "r²SCAN", "program": "dft", "known_error": "On alloys and other crystals with few anions or none in our tests, it missed measured formation enthalpies by 0.05 eV per atom and volumes by 1.5% on average. Its competing phases and elements may have used any of our builds. Put on one zero, their energies agreed within 0.13 meV per atom in nine of ten, but about one magnetic run in fifty ended in another state."}, "notes": ["A learned potential took the relaxation's first steps, and DFT finished it. No distortion of lower symmetry was looked for, except any that an order of spins or orbitals brings, so the crystal may be unstable against one.", "The hull is built from a list of measured and predicted phases of these elements, in the same method. Most of those were relaxed by a learned potential and then loosely by DFT, which in a few left the potential's cell as it was.", "In our tests the cohesive energies of 22 transition metals missed by 0.4 eV per atom on average, and a compound carries its elements' errors in proportion.", "The states at the Fermi level are averaged over about 0.1 eV.", "The formation energy is relative to hcp Sc (ferromagnetic in r²SCAN, unlike the real metal; the moments lower that metal by about 40 meV per Sc atom), fcc Rh, fcc Pd (ferromagnetic in r²SCAN, unlike the real metal; the moments lower that metal by about 10 meV per Pd atom) and α-Ga.", "Our list of phases has no other structure of this formula, so none was compared."], "structure": {"cell": {"a": 7.314, "c": 3.286}, "sites": [["Sc", "3f", 0.3872, 0, 0], ["Rh", "1a", 0, 0, 0], ["Pd", "2d", "1/3", "2/3", 0.5], ["Ga", "3g", 0.724, 0, 0.5]], "relaxed_in": "r²SCAN", "before_relaxation": {"source": "a calculated one from the Open Quantum Materials Database", "space_group": "P-62m", "cell": {"a": 7.341, "c": 3.328}, "sites": [["Sc", "3f", 0.3893, 0, 0], ["Rh", "1a", 0, 0, 0], ["Pd", "2d", "1/3", "2/3", 0.5], ["Ga", "3g", 0.7252, 0, 0.5]]}}, "values": {"formation_energy_eV_per_atom": -0.902, "energy_above_hull_meV_per_atom": 10, "cohesive_energy_eV_per_atom": 4.71, "band_gap_eV": 0.0, "states_at_fermi_level_per_eV_per_atom": 0.65, "unenhanced_sommerfeld_coefficient_mJ_per_K2_per_mol_of_atoms": 1.53, "density_g_per_cm3": 7.2, "volume_Å3_per_atom": 16.91, "magnetic_order": "none", "dimensions_of_bonding": 3, "is_polar": false, "nearest_neighbours_Å": {"Rh–Ga": 2.6, "Pd–Ga": 2.67, "Sc–Pd": 2.8}, "neighbours": {"Sc": "4 Pd at 2.80 Å, 1 Rh at 2.83 Å, 6 Ga (2 at 2.96 and 4 at 3.01 Å) and 2 Sc at 3.29 Å", "Rh": "6 Ga at 2.60 Å and 3 Sc at 2.83 Å", "Pd": "3 Ga at 2.67 Å, 6 Sc at 2.80 Å and 2 Pd at 3.29 Å", "Ga": "2 Rh at 2.60 Å, 2 Pd at 2.67 Å, 6 Sc (2 at 2.96 and 4 at 3.01 Å) and 2 Ga at 3.29 Å"}, "shortest_distances_of_other_pairs_Å": {"Rh–Rh": 3.29}, "lowest_mixture_of_other_formulas": [{"formula": "ScPdGa", "space_group": "Pnma", "share_of_atoms": 0.667, "formation_energy_eV_per_atom": -0.892, "structure_is_from": "the Materials Project"}, {"formula": "Sc6Rh5Ga7", "space_group": "P6_3/mcm", "share_of_atoms": 0.25, "formation_energy_eV_per_atom": -0.919, "structure_is_by_analogy": true}, {"formula": "ScRh2Ga", "space_group": "Fm-3m", "share_of_atoms": 0.056, "formation_energy_eV_per_atom": -1.038, "structure_is_from": "the Materials Project"}, {"formula": "ScRh", "space_group": "Pm-3m", "share_of_atoms": 0.028, "formation_energy_eV_per_atom": -1.075, "structure_is_from": "the Materials Project"}], "energy_above_that_mixture_meV_per_atom": 10}, "notes_on_the_results": {"notes": ["No lower state came from starting with parallel spins."]}, "run_times": {"relaxation_and_ground_state": ["The learned potential PET-MAD, first guess at the structure, which DFT may not use (9 atoms): 15 s on 4 vCPUs (Intel Xeon).", "r²SCAN single point, 5 runs (9 atoms): from 10 s (275 k-points, light settings) to 20 s (275 k-points, spin-polarised, light settings) on 4 vCPUs (AMD EPYC), summing to 85 s.", "r²SCAN relaxation (9 atoms, 275 k-points, 5 steps): 23 s on 4 vCPUs (AMD EPYC).", "r²SCAN relaxation (9 atoms, 735 k-points, 5 steps): 14 s on 16 vCPUs (AMD EPYC).", "r²SCAN single point with band energies (9 atoms, 324 k-points, bands at 144 k-points): 37 s on 4 vCPUs (AMD EPYC).", "Together these used 14 vCPU-minutes."]}}